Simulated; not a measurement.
{"formula": "C32H30Cu2N6O6", "space_group": "P-1", "property": "electric field gradients and quadrupole couplings", "method": {"name": "r²SCAN+rVV10", "program": "dft", "known_error": "In our tests on 74 crystals, none a known magnet or with a U, 83 quadrupole couplings lay typically 10% from the measured ones, but small ones can be far off, and in four salts with nearly degenerate d orbitals Fe's Mössbauer splittings were mostly 1.6 to 3 times too large."}, "notes": ["The gradients are for atoms at rest. Vzz is the tensor's principal value of largest size. A coupling is the size of eQVzz/h, for the isotope's tabulated quadrupole moment Q (Stone, IAEA, INDC(NDS)-0833, 2021). A site's number counts its element's sites in the structure's order.", "The gradients are those of the magnetic state, whose order, uneven filling of the orbitals or slight distortion can give a site a gradient or an asymmetry that the structure's symmetry forbids. Where it makes a site's atoms differ, the largest is given. An NQR line leaves out the hyperfine field of that order, which would split it.", "Our tests had no ²H, and no ¹⁴N in a molecule. Where water or a CH₃, NH₃ or NH₄ group turns, a measured coupling is an average, and can be far smaller.", "The remaining notes are on the crystal's structure and ground state.", "r²SCAN binds monovalent Cu in oxides too weakly against divalent Cu and the metal, by about 0.1 eV for each Cu atom in our test against measurement. So it makes Cu₂O unstable against CuO and Cu, though the real one is stable.", "Without a U, the gap in r²SCAN+rVV10 of a compound with moments on an open d shell can be several times too narrow.", "r²SCAN+rVV10 can choose the wrong magnetic order, or give one to a crystal that really has none."], "caution": "Some of these results are doubtful; see the notes after them.", "structure": {"cell": {"a": 7.024, "b": 10.756, "c": 11.129, "alpha": 115.36, "beta": 102.85, "gamma": 96.34}, "sites": [["N", "2i", 0.1003, 0.2666, 0.9266], ["N", "2i", 0.1203, 0.4676, 0.8613], ["N", "2i", 0.3737, 0.3925, 0.1626], ["H", "1a", 0, 0, 0], ["H", "1h", 0.5, 0.5, 0.5], ["H", "2i", 0.0276, 0.866, 0.2881], ["H", "2i", 0.084, 0.6733, 0.7049], ["H", "2i", 0.1273, 0.0906, 0.3597], ["H", "2i", 0.1748, 0.5453, 0.48], ["H", "2i", 0.2006, 0.7957, 0.2], ["H", "2i", 0.1906, 0.9709, 0.5105], ["H", "2i", 0.2118, 0.2463, 0.2046], ["H", "2i", 0.2413, 0.7514, 0.437], ["H", "2i", 0.2666, 0.671, 0.9253], ["H", "2i", 0.2769, 0.3423, 0.4594], ["H", "2i", 0.3527, 0.0459, 0.0842], ["H", "2i", 0.398, 0.1099, 0.7564], ["H", "2i", 0.4517, 0.8047, 0.7927], ["H", "2i", 0.491, 0.1456, 0.0263], ["Cu", "2i", 0.2796, 0.4475, 0.0213], ["C", "2i", 0.0185, 0.65, 0.2363], ["C", "2i", 0.0466, 0.7717, 0.2038], ["C", "2i", 0.0518, 0.5804, 0.719], ["C", "2i", 0.0905, 0.541, 0.3835], ["C", "2i", 0.1112, 0.1871, 0.9872], ["C", "2i", 0.1276, 0.6568, 0.3603], ["C", "2i", 0.1534, 0.5808, 0.8408], ["C", "2i", 0.2189, 0.1489, 0.4679], ["C", "2i", 0.2555, 0.0826, 0.5518], ["C", "2i", 0.2786, 0.2472, 0.1246], ["C", "2i", 0.3042, 0.2914, 0.5247], ["C", "2i", 0.3711, 0.1594, 0.6893], ["C", "2i", 0.4279, 0.1521, 0.1094], ["C", "2i", 0.4274, 0.373, 0.6631], ["C", "2i", 0.4578, 0.3058, 0.7502], ["C", "2i", 0.4801, 0.4783, 0.2925], ["O", "2i", 0.0068, 0.9357, 0.0656], ["O", "2i", 0.4405, 0.6318, 0.1171], ["O", "2i", 0.4948, 0.5692, 0.6168]], "relaxed_in": "r²SCAN+rVV10", "starting_structure": "a measured one from the Crystallography Open Database"}, "values": {"sites": {"N1": {"Vzz_1e21_V_per_m2": 5.27, "asymmetry": 0.3, "isotope": "14N", "quadrupole_coupling_size_MHz": 2.6, "highest_NQR_line_MHz": 2.15}, "N2": {"Vzz_1e21_V_per_m2": -6.15, "asymmetry": 0.05, "isotope": "14N", "quadrupole_coupling_size_MHz": 3.04, "highest_NQR_line_MHz": 2.31}, "N3": {"Vzz_1e21_V_per_m2": 5.29, "asymmetry": 0.24, "isotope": "14N", "quadrupole_coupling_size_MHz": 2.62, "highest_NQR_line_MHz": 2.12}, "H1": {"Vzz_1e21_V_per_m2": 0.4, "asymmetry": 0.67, "isotope": "2H", "quadrupole_coupling_size_MHz": 0.027, "highest_NQR_line_MHz": 0.025}, "H2": {"Vzz_1e21_V_per_m2": 0.47, "asymmetry": 0.54, "isotope": "2H", "quadrupole_coupling_size_MHz": 0.033, "highest_NQR_line_MHz": 0.029}, "H3": {"Vzz_1e21_V_per_m2": 2.7, "asymmetry": 0.06, "isotope": "2H", "quadrupole_coupling_size_MHz": 0.187, "highest_NQR_line_MHz": 0.143}, "H4": {"Vzz_1e21_V_per_m2": 2.89, "asymmetry": 0.06, "isotope": "2H", "quadrupole_coupling_size_MHz": 0.2, "highest_NQR_line_MHz": 0.153}, "H5": {"Vzz_1e21_V_per_m2": 2.88, "asymmetry": 0.09, "isotope": "2H", "quadrupole_coupling_size_MHz": 0.199, "highest_NQR_line_MHz": 0.154}, "H6": {"Vzz_1e21_V_per_m2": 2.76, "asymmetry": 0.04, "isotope": "2H", "quadrupole_coupling_size_MHz": 0.191, "highest_NQR_line_MHz": 0.145}, "H7": {"Vzz_1e21_V_per_m2": 2.62, "asymmetry": 0.06, "isotope": "2H", "quadrupole_coupling_size_MHz": 0.181, "highest_NQR_line_MHz": 0.139}, "H8": {"Vzz_1e21_V_per_m2": 2.91, "asymmetry": 0.06, "isotope": "2H", "quadrupole_coupling_size_MHz": 0.201, "highest_NQR_line_MHz": 0.154}, "H9": {"Vzz_1e21_V_per_m2": 2.66, "asymmetry": 0.04, "isotope": "2H", "quadrupole_coupling_size_MHz": 0.184, "highest_NQR_line_MHz": 0.14}, "H10": {"Vzz_1e21_V_per_m2": 2.87, "asymmetry": 0.07, "isotope": "2H", "quadrupole_coupling_size_MHz": 0.198, "highest_NQR_line_MHz": 0.152}, "H11": {"Vzz_1e21_V_per_m2": 2.81, "asymmetry": 0.07, "isotope": "2H", "quadrupole_coupling_size_MHz": 0.194, "highest_NQR_line_MHz": 0.149}, "H12": {"Vzz_1e21_V_per_m2": 2.92, "asymmetry": 0.08, "isotope": "2H", "quadrupole_coupling_size_MHz": 0.201, "highest_NQR_line_MHz": 0.155}, "H13": {"Vzz_1e21_V_per_m2": 2.79, "asymmetry": 0.04, "isotope": "2H", "quadrupole_coupling_size_MHz": 0.193, "highest_NQR_line_MHz": 0.146}, "H14": {"Vzz_1e21_V_per_m2": 2.91, "asymmetry": 0.07, "isotope": "2H", "quadrupole_coupling_size_MHz": 0.201, "highest_NQR_line_MHz": 0.155}, "H15": {"Vzz_1e21_V_per_m2": 2.83, "asymmetry": 0.01, "isotope": "2H", "quadrupole_coupling_size_MHz": 0.196, "highest_NQR_line_MHz": 0.147}, "H16": {"Vzz_1e21_V_per_m2": 2.81, "asymmetry": 0.02, "isotope": "2H", "quadrupole_coupling_size_MHz": 0.194, "highest_NQR_line_MHz": 0.147}, "Cu": {"Vzz_1e21_V_per_m2": -1.95, "asymmetry": 0.9, "Vzz_axis": "at 90° to its shortest bond (to O)", "isotope": "63Cu", "quadrupole_coupling_size_MHz": 10.4, "highest_NQR_line_MHz": 5.83}, "C1": {"Vzz_1e21_V_per_m2": 2.93, "asymmetry": 0.83}, "C2": {"Vzz_1e21_V_per_m2": 2.19, "asymmetry": 0.45}, "C3": {"Vzz_1e21_V_per_m2": 2.64, "asymmetry": 0.16}, "C4": {"Vzz_1e21_V_per_m2": 3.94, "asymmetry": 0.04}, "C5": {"Vzz_1e21_V_per_m2": 3.1, "asymmetry": 0.8}, "C6": {"Vzz_1e21_V_per_m2": 2.67, "asymmetry": 0.13}, "C7": {"Vzz_1e21_V_per_m2": 3.05, "asymmetry": 0.89}, "C8": {"Vzz_1e21_V_per_m2": 2.07, "asymmetry": 0.21}, "C9": {"Vzz_1e21_V_per_m2": 3.26, "asymmetry": 0.21}, "C10": {"Vzz_1e21_V_per_m2": 2.13, "asymmetry": 0.42}, "C11": {"Vzz_1e21_V_per_m2": 3.28, "asymmetry": 0.21}, "C12": {"Vzz_1e21_V_per_m2": 1.85, "asymmetry": 0.51}, "C13": {"Vzz_1e21_V_per_m2": 1.07, "asymmetry": 0.27}, "C14": {"Vzz_1e21_V_per_m2": -1.11, "asymmetry": 0.64}, "C15": {"Vzz_1e21_V_per_m2": -2.94, "asymmetry": 0.75}, "C16": {"Vzz_1e21_V_per_m2": 2.82, "asymmetry": 0.92}, "O1": {"Vzz_1e21_V_per_m2": 12.2, "asymmetry": 0.47, "isotope": "17O", "quadrupole_coupling_size_MHz": 7.53, "highest_NQR_line_MHz": 2.17}, "O2": {"Vzz_1e21_V_per_m2": 12.6, "asymmetry": 0.47, "isotope": "17O", "quadrupole_coupling_size_MHz": 7.78, "highest_NQR_line_MHz": 2.24}, "O3": {"Vzz_1e21_V_per_m2": 13.3, "asymmetry": 0.78, "isotope": "17O", "quadrupole_coupling_size_MHz": 8.26, "highest_NQR_line_MHz": 2.27}}}, "ground_state": {"method": "r²SCAN+rVV10", "program": "dft", "energy_above_hull_meV_per_atom": 196, "magnetic_order": "antiferromagnetic"}, "notes_on_the_results": {"notes": ["By Löwdin's projections, Cu's d orbitals hold 9.32 electrons, and dxy + dx²−y² − (dxz + dyz)/2 − dz² is −0.52, with z along the axis of Vzz. These counts move charge from anions to cations, so they compare only between sites with like neighbours, and to about 0.03 electron. A positive imbalance makes Vzz more positive, but uneven p orbitals, which aren't counted, often outweigh it.", "Where the asymmetry is near 1, Vzz's sign and axis say little.", "The remaining notes are on the crystal's structure and ground state.", "Its volume ends 6% smaller than in the measured structure from which it began. The calculation leaves out thermal and zero-point expansion."]}, "run_times": {"this_property": ["r²SCAN+rVV10 single point with electric field gradients (76 atoms, 60 k-points, spin-polarised): 3.6 min on 16 vCPUs (AMD EPYC).", "r²SCAN+rVV10 single point (76 atoms, 60 k-points, spin-polarised): 4.5 min on 16 vCPUs (AMD EPYC).", "Together these used 2.2 vCPU-hours."]}}